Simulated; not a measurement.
{"formula": "VCoCuAl", "space_group": "F-43m", "property": "orbital make-up of the electronic states", "method": {"name": "r²SCAN, with Löwdin's projections of the states", "program": "our DFT code", "known_error": "In our tests on 61 crystals, our DFT code and VASP agreed within 0.05 eV on a centre and 1 point on a share nine times in ten, but another choice of orbitals often changes a share by 10 to 60% of itself, and typically moves a centre by 0.1 eV, or by 0.3 for an early metal's d and 0.7 for a metal's p."}, "notes": ["Our DFT code projects the states on free atoms' orbitals, made orthogonal by Löwdin's method, and our own script averages over energy, so counts and shares are approximate.", "A shell's centre is the mean energy of the middle 80% of its filled states, over all its element's atoms, and its marks are the means around their 10% and 90% points. Its count includes its share of the bonds, so a formally empty shell has one too.", "Energies are from the Fermi level, and states are counted down to −12 eV, or −17 for V 3d and Al 3p. A shell may have gaps between its marks, so its centre is a mean and needn't be a level. Weight in a distant band can pull a mark far out, and the centre too.", "Densities of states are of both spins, and are converged to about 5%, except beside narrow peaks and in dips. Those at the Fermi level are averaged over about 0.1 eV, so beside a steep edge they take in its tail.", "The rest of the states lies in shells that aren't named, such as most elements' outer s, or in no orbital, as between the atoms. Most metals' empty p shells aren't projected on, so their neighbours' counts and shares take in part of that weight.", "The remaining notes are on the crystal's structure and ground state.", "r²SCAN puts the magnetic metals Cr, Fe and Co too low in energy beside many of their compounds, so one that has been made can seem unstable, most of all where that element is among its competing phases.", "r²SCAN can give a metal moments that are too large, or that the real one lacks, and can choose the wrong order."], "caution": "The crystal's structure or ground state is in some doubt; see the notes after the results.", "structure": {"cell": {"a": 5.789}, "sites": [["V", "4a", 0, 0, 0], ["Co", "4c", 0.25, 0.25, 0.25], ["Cu", "4d", 0.75, 0.75, 0.75], ["Al", "4b", 0.5, 0.5, 0.5]], "relaxed_in": "r²SCAN", "starting_structure": "a calculated one from the Alexandria database"}, "values": {"filled_shells": {"V 3d": {"electrons_per_atom": 4.0, "centre_eV": -2.22, "lower_mark_eV": -5.0, "upper_mark_eV": -0.4}, "Co 3d": {"electrons_per_atom": 7.9, "centre_eV": -2.4, "lower_mark_eV": -4.1, "upper_mark_eV": -1.1}, "Cu 3d": {"electrons_per_atom": 9.7, "centre_eV": -3.92, "lower_mark_eV": -4.8, "upper_mark_eV": -2.2}, "Al 3p": {"electrons_per_atom": 2.8, "centre_eV": -3.82, "lower_mark_eV": -6.7, "upper_mark_eV": -1.1}}, "states_at_the_fermi_level_per_eV_per_atom": 0.18, "mean_states_per_eV_per_atom_in_ranges_from_the_fermi_level": {"−1.5 to 0 eV": 0.65, "−0.3 to 0 eV": 0.45, "0 to 0.3 eV": 0.58, "0 to 1.5 eV": 1.04}, "shares_at_the_fermi_level_percent": {"V 3d": 46, "Co 3d": 34, "Al 3p": 7, "Cu 3d": 7, "the rest": 6}, "states_at_the_fermi_level_per_eV_per_atom_of_its_element": {"V 3d": 0.34, "Co 3d": 0.25, "Cu 3d": 0.048, "Al 3p": 0.05}}, "ground_state": {"method": "r²SCAN", "program": "our DFT code", "energy_above_hull_meV_per_atom": 115, "magnetic_order": "antiferromagnetic"}, "notes_on_the_results": {"notes": ["Within 1.5 eV of the Fermi level the density of states, per eV and atom and averaged over about 0.1 eV, is highest (1.98) at +0.90 eV. It stays above half of that from +0.28 to +1.13 eV. Within 1.5 eV of the Fermi level it is lowest (0.18) at +0.05 eV.", "The remaining notes are on the crystal's structure and ground state.", "In its magnetic order, a distortion strains the crystal by up to 0.3% and shifts atoms by up to 0.01 Å, which is averaged out in the structure that is given."]}, "run_times": {"this_property": ["Our DFT code, r²SCAN single point with density of states, 2 runs (8 atoms, 10×10×10 k-mesh, 19×19×19 k-mesh for the density of states, spin-polarised): 49 s to 1.8 min each on 16 vCPUs."]}}